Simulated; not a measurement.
{"formula": "WSeS", "space_group": "P-3m1", "property": "point defect", "of": {"defect": "V on W's site"}, "method": {"name": "r²SCAN+rVV10 supercell at one k-point, searched from several starting structures in PBEsol, corrected for its size, and set against HSE06's band edges", "program": "VASP 6.6.1, with our DFT code for the band edges and the permittivity, and pydefect 0.10.1 for the correction", "known_error": "Twenty-nine levels of Ti to Cu, nearly all in tetrahedral semiconductors, were 0.2 eV from measured ones on average, but both in gaps of over 3.5 eV were 0.8 too high; formation energies were 0.5 eV off for Schottky and Frenkel pairs, nearly all in halides, and a like calculation of neutral oxygen vacancies was 0.8 eV off."}, "notes": ["Charges from +1 to −1 were calculated, in a supercell of 54 atoms whose images lie 9.7 Å apart. There, at one mean-value k-point, away from Γ, VASP relaxed twelve defect structures with PBEsol, and then, with r²SCAN+rVV10, the best at each charge that the defect held. A relaxation stops, often at its first step in the second functional, once it is predicted to gain under 4 meV more in the first or 8 meV in the second, and that gain is counted. One that runs out of steps may have up to 50 meV left. The size correction (after Kumagai and Oba) uses a static permittivity of 5.9 to 14.1 by axis.", "Where V has a partly filled d or f shell, its levels are less sure, since r²SCAN misplaces such a shell.", "Only the nearest neighbours are listed, so longer bonds may be left out."], "caution": "Some of these results are doubtful; see the notes after them.", "structure": {"cell": {"a": 3.234, "c": 12.83}, "sites": [["W", "2d", "1/3", "2/3", 0.2402], ["Se", "2d", "1/3", "2/3", 0.6274], ["S", "2d", "1/3", "2/3", 0.879]], "relaxed_in": "r²SCAN+rVV10", "starting_structure": "a calculated one from the Materials Project"}, "values": {"host_band_gap_eV": 1.39, "stable_charges": [0, -1], "transition_levels": [{"charges": "0/-1", "above_valence_band_eV": 0.1, "below_conduction_band_eV": 1.29, "kind": "shallow acceptor"}], "formation_energy_with_fermi_level_at_valence_band_top_eV": {"0": 0.47, "-1": 0.56}, "formation_energy_with_fermi_level_in_mid_gap_eV": -0.13, "growth_for_these_energies": {"favours_the_defect": "most", "chemical_potentials_from_elements_at_0_K_eV": {"V": -2.55, "W": -1.82}, "in_equilibrium_with": ["the phases into which the crystal would decompose, in its place", "solid WS₂ from the Materials Project", "solid V₅Se₈ from the Materials Project", "solid V₂Se₉ from the Materials Project"]}}, "ground_state": {"method": "r²SCAN+rVV10", "program": "our DFT code", "energy_above_hull_meV_per_atom": 11, "magnetic_order": "none"}, "notes_on_the_results": {"notes": ["Aligned by the mean electrostatic potential, HSE06's valence-band top lies 0.21 eV below r²SCAN+rVV10's, and its conduction-band bottom 0.19 eV above r²SCAN+rVV10's, whose gap is 0.99 eV with the supercell's settings. These values leave out spin–orbit coupling, which narrows the ground state's gap by 0.05 eV. Unless it is said below, a deep level stays put while those edges move, so its depth changes by that edge's shift.", "The level (0/−1) is shallow: no deeper state of its hole was found by a search that began in PBEsol, and a hydrogen-like model with a calculated band mass of 0.79 free-electron masses binds it by roughly 0.097 eV.", "At a charge of −1, it has 3 S at 2.36 Å and 3 Se at 2.47 Å, where W had 3 S at 2.41 Å and 3 Se at 2.52 Å.", "These energies put the crystal 11 meV per atom above its competing phases of other formulas, which is within the functional's error, so it is taken as level with them, which narrows the chemical potentials' range or fixes them.", "With the Fermi level at the valence-band top, the formation energy is 0.65 eV at a charge of +1. By these runs that charge is never stable, and in a larger cell the defect may not keep it.", "With the Fermi level less than 0.83 eV below the conduction-band bottom its energy is below zero, so it would form until it had pushed the Fermi level back.", "The remaining notes are on the crystal's structure and ground state.", "Only estimates put some other structures of this formula higher, so one may still be lower. They rest on stored DFT results in VASP's r²SCAN+rVV10, shifted by a fit to the scale of our DFT code's r²SCAN+rVV10. Only the shift depends on structures that a learned potential relaxed.", "At its size, the gap in r²SCAN+rVV10 is typically 20 to 40% too narrow, by our tests, and can be under half the real one."]}, "run_times": {"this_property": ["Our DFT code, r²SCAN single point, 2 runs (6 atoms): 6 s (98 k-points) and 8 s (432 k-points) on 4 vCPUs (AMD EPYC).", "Our DFT code, r²SCAN single point with band energies, 4 runs (6 atoms): from 5 s (225 k-points, bands at 4 k-points) to 11 s (98 k-points, bands at 96 k-points) on 4 vCPUs (AMD EPYC), summing to 30 s.", "Our DFT code, HSE06 single point with band energies (6 atoms, 225 k-points, bands at 4 k-points): 71 s on 16 vCPUs (Intel Xeon).", "Our DFT code, r²SCAN DFPT Γ-point phonons, permittivity and Born charges with their ground state (6 atoms, 225 k-points, further k-points of its own for the field's response): 32 s on 4 vCPUs (AMD EPYC 9R45).", "pydefect, finite-size charge corrections, 12 runs: 2 to 4 s each on 4 vCPUs, summing to 32 s.", "Its runs, timed or not, include those on the perfect crystal, and any on an element, but not those behind its hull of competing phases."]}}